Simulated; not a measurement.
{"material": "amorphous Ni₅₉Al₂₂Nb₁₂W₇", "nominal_atomic_percent": {"Al": 22.0, "Nb": 12.0, "Ni": 59.0, "W": 7.0}, "how_its_cells_were_made": "The learned potential PET-MAD-S 1.6 cooled 6 melts of about 100 atoms (starting temperature 2000 to 2300 K) at 22 to 25 K/ps, with its pressure corrected to DFT's, to 45% of their starting temperature, and then to 300 K in a few ps. VASP, in r²SCAN at one k-point, without spin, then relaxed each glass's atoms and volume at 0 K. So fast a quench leaves more disorder than a real glass has, and the composition may really crystallise or unmix.", "cell": "Number 2 of 6. One cell's values scatter about the glass's.", "atoms_in_the_cell": {"Al": 22, "Nb": 12, "Ni": 59, "W": 7}, "structure": {"method": "A learned potential's quench, relaxed in r²SCAN by VASP.", "cubic_cell_side_angstrom": 10.793, "positions_angstrom": {"Al": [[6.04, 2.05, 4.39], [7.44, 8.9, 7.89], [9.11, 5.44, 9.75], [1.27, 1.44, 3.75], [4.04, 10.03, 0.44], [8.83, 1.46, 8.79], [3.06, 6.56, 7.73], [8.47, 9.58, 5.36], [2.21, 10.66, 9.19], [4.64, 3.37, 10.57], [1.53, 2.84, 9.86], [0.68, 4.33, 5.48], [2.09, 6.51, 10.29], [0.11, 6.19, 7.21], [9.74, 1.9, 1.85], [10.78, 8.93, 6.6], [9.02, 1.33, 4.53], [7.18, 5.73, 4.75], [6.76, 10.17, 1.29], [8.12, 3.7, 3.15], [10.17, 7.75, 1.92], [4.04, 7.79, 5.59]], "Nb": [[7.66, 7.99, 3.18], [7.36, 2.32, 0.24], [10.54, 4.8, 1.31], [3.6, 2.55, 2.48], [10.23, 9.92, 9.17], [2.23, 0.76, 6.51], [8.37, 8.55, 10.69], [4.6, 9.25, 3.19], [7.67, 5.92, 7.34], [4.42, 5.48, 1.83], [6.12, 2.15, 8.26], [4.76, 6.44, 10.09]], "Ni": [[0.64, 4.94, 9.35], [9.91, 3.0, 10.36], [3.86, 0.78, 4.28], [6.6, 8.11, 5.63], [8.98, 0.23, 0.39], [9.39, 7.57, 8.38], [0.6, 6.3, 4.0], [0.54, 0.74, 0.0], [5.28, 5.95, 6.27], [10.62, 7.2, 10.51], [1.72, 3.36, 7.43], [8.28, 2.41, 6.59], [3.19, 4.54, 9.06], [3.02, 6.82, 3.62], [3.35, 8.48, 9.54], [5.68, 4.8, 8.49], [5.26, 1.05, 10.36], [2.6, 9.68, 4.95], [3.51, 1.89, 8.6], [9.11, 4.48, 5.51], [1.51, 6.53, 1.72], [2.69, 2.9, 5.13], [0.44, 1.39, 8.31], [2.89, 9.15, 7.27], [7.1, 6.82, 9.52], [0.09, 2.08, 5.91], [6.49, 3.84, 6.17], [4.9, 9.96, 5.88], [2.98, 1.42, 0.27], [5.99, 7.69, 1.36], [5.8, 8.9, 10.04], [9.08, 7.09, 5.71], [1.61, 7.52, 5.79], [7.23, 10.75, 9.47], [3.46, 7.92, 1.28], [6.91, 0.24, 6.73], [7.83, 3.71, 8.86], [5.94, 3.27, 2.07], [4.66, 1.57, 6.37], [0.09, 10.5, 4.78], [9.54, 0.23, 6.88], [6.69, 4.81, 0.16], [2.45, 4.41, 0.65], [1.14, 2.53, 1.57], [5.22, 7.83, 7.9], [8.79, 10.16, 2.85], [5.14, 0.77, 2.12], [5.4, 6.95, 3.79], [2.63, 10.76, 2.25], [1.13, 8.05, 8.55], [2.75, 5.41, 5.6], [6.58, 10.45, 4.14], [10.47, 3.44, 3.55], [6.82, 5.54, 2.45], [9.2, 5.9, 3.39], [7.53, 1.39, 2.59], [10.13, 8.4, 4.11], [8.44, 6.34, 1.05], [0.17, 10.53, 2.17]], "W": [[4.83, 10.37, 8.28], [2.02, 4.5, 3.16], [4.65, 4.49, 4.21], [4.1, 3.85, 6.89], [1.3, 9.1, 0.43], [1.55, 8.65, 3.12], [10.03, 3.66, 7.78]]}}, "density": {"method": "The volume that VASP's r²SCAN gave after the learned potential's quench.", "known_error": "Against 31 measured amorphous metals it was 3% high on average, and its root-mean-square error in a change was 9%.", "g_per_cm3": 8.53}, "resistivity": {"method": "Calculated by the Kubo–Greenwood formula, in r²SCAN without spin, by our plane-wave PAW DFT code, at 500 eV on a shifted 3×3×3 mesh. The formula's delta function is broadened to a half-width of 0.1 eV at 1/e of its height. The conductivity is averaged over the axes. The structure is VASP's relaxed one, with no thermal motion, so the temperature enters only by the Fermi function. Spin–orbit coupling, localisation beyond the cell, and a real sample's impurities, voids and surfaces are left out.", "known_error": "It narrowly missed our bar on 93 measured amorphous metals with under 40% of Mn, Fe and Co. It was about 10% low on average, and the root-mean-square error of the logarithm was 26% (32% among films), against 53% for one constant. By a split made afterwards, the 71 that are based on transition metals give 21% against 28%, with 83% of clearly different pairs in the right order, where our bar is 85%. All ten that measure over 300 µΩ cm came out at 0.4 to 0.7 of that. Only one of the 93 held nitrogen, and none was a boride or phosphide of an early transition metal.", "at_300_k_microohm_cm": 180.0, "at_other_broadenings_microohm_cm": {"0.05 eV": 197.0, "0.2 eV": 170.0, "0.4 eV": 169.0}, "notes_on_the_results": {"cautions": ["Among the checked alloys that were calculated at 100 to 200 µΩ cm, one constant did as well as this method (22%), so a small difference from another such alloy may not be real."]}}, "density_of_states": {"method": "Our sums over the same levels, in r²SCAN without spin, by our plane-wave PAW DFT code, each broadened by exp(−x²/s²) with s = 0.15 eV, and counting both spins.", "known_error": "It wasn't checked against measurements. A measured Sommerfeld coefficient is larger than the bare one, by the electrons' coupling to vibrations and spins.", "at_the_fermi_level_per_ev_and_atom": 0.66}, "run_times": ["r²SCAN ground state and Kubo–Greenwood sums in our DFT code (100 atoms): 179 s on 16 vCPUs (AMD EPYC)."]}